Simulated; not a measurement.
{"formula": "NaNb6O15F", "space_group": "Amm2", "property": "Bader charges", "method": {"name": "r²SCAN, with Bader's analysis of the density", "program": "our DFT code", "known_error": "In our tests on over 100 crystals, our DFT code's and VASP's mean charges of an element differed by 0.01 e in the median, and by about 0.3 e at most, in perchlorates, where our DFT code's match a calculation with all the electrons."}, "notes": ["Sites are numbered by element in the order of the structure's list, and are given only where an element's atoms differ by 0.05 e or more.", "A Bader charge is not an oxidation state: in a salt it's usually smaller, and in an alloy it also counts how the atoms share the space.", "Our own script averages the atoms' charges, and gives any maximum of the density on a bond between two like atoms of a non-metal or metalloid to those atoms.", "The remaining notes are on the crystal's structure and ground state.", "The gap in r²SCAN is typically 20 to 30% too narrow, by our tests."], "values": {"mean_charges_e": {"Na": 0.91, "Nb": 2.92, "O": -1.18, "F": -0.71}, "charges_of_unlike_sites_e": {"O1": -1.18, "O2": -1.2, "O3": -1.22, "O4": -1.16, "O5": -1.18, "O6": -1.21, "O7": -1.2, "O8": -1.12, "O9": -1.2}, "mean_basin_volumes_Å3": {"Na": 9.1, "Nb": 9.1, "O": 14.6, "F": 11.9}}, "structure": {"cell": {"a": 3.891, "b": 10.347, "c": 14.726}, "sites": [["Na", "2a", 0, 0, 0], ["Nb", "2b", 0.5, 0, 0.1862], ["Nb", "2b", 0.5, 0, 0.4052], ["Nb", "4e", 0.5, 0.1794, 0.8471], ["Nb", "4e", 0.5, 0.1836, 0.593], ["O", "2a", 0, 0, 0.1822], ["O", "2b", 0.5, 0, 0.5417], ["O", "2b", 0.5, 0, 0.8917], ["O", "4d", 0, 0.1759, 0.5888], ["O", "4d", 0, 0.1767, 0.8647], ["O", "4e", 0.5, 0.1187, 0.2954], ["O", "4e", 0.5, 0.1325, 0.0906], ["O", "4e", 0.5, 0.1497, 0.7214], ["O", "4e", 0.5, 0.187, 0.4485], ["F", "2a", 0, 0, 0.4048]], "relaxed_in": "r²SCAN", "starting_structure": "a calculated one from the Materials Project"}, "ground_state": {"method": "r²SCAN", "program": "our DFT code", "energy_above_hull_meV_per_atom": 54, "magnetic_order": "none"}, "run_times": {"this_property": ["Our DFT code, r²SCAN single point with Bader charges (23 atoms, 144 k-points): 14 s on 16 vCPUs (AMD EPYC)."]}}